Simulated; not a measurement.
{"formula": "MgBe2Te3", "space_group": "Cc", "property": "point defect", "of": {"defect": "Mg vacancy"}, "method": {"name": "HSE06 supercell at one k-point, with the atoms held where r²SCAN+rVV10 left them after a search in PBEsol, and corrected for its size", "program": "VASP 6.6.1, with our DFT code for the band gap and the permittivities, and pydefect 0.10.1 for the correction", "known_error": "This sort of defect wasn't checked systematically, but donors' levels deeper than 0.1 eV were 0.3 eV from measured ones on average, and anion vacancies' 0.5 eV; it binds localised holes less deeply than our study in r²SCAN, by up to 2 eV in the widest gaps."}, "notes": ["Charges from +2 to −2 were calculated, in a supercell of 48 atoms whose images lie 11.0 Å apart. There, at one mean-value k-point, away from Γ, VASP relaxed 36 defect structures with PBEsol, and then, with r²SCAN+rVV10, the best at each charge that the defect held. A relaxation stops, often at its first step in the second functional, once it is predicted to gain under 4 meV more in the first or 8 meV in the second, and that gain is counted. One that runs out of steps may have up to 50 meV left. The size correction (after Kumagai and Oba) uses a static permittivity of 8.2 to 8.3 by axis.", "At a charge of 0 or above, the vacancy's holes can bond the anions around it in many ways. So further starting structures brought those anions together, or moved one towards the empty site. The most promising new structures, if any, were also relaxed in r²SCAN+rVV10, and count where it finds them clearly lower. A still lower one isn't ruled out.", "The remaining notes are on the crystal's structure and ground state.", "The gap in r²SCAN+rVV10 is typically 20 to 30% too narrow, by our tests.", "With spin–orbit coupling a gap in r²SCAN+rVV10 is usually too narrow, so it needn't be nearer the real one than the gap without."], "caution": "Some of these results are doubtful; see the notes after them.", "structure": {"cell": {"a": 7.219, "b": 12.614, "c": 7.152, "beta": 108.58}, "sites": [["Mg", "4a", 0, 0.0862, 0], ["Be", "4a", 0.0011, 0.4165, 0.9937], ["Be", "4a", 0.497, 0.2427, 0.9929], ["Te", "4a", 0.3554, 0.3986, 0.0976], ["Te", "4a", 0.3602, 0.233, 0.6262], ["Te", "4a", 0.4034, 0.08, 0.1295]], "relaxed_in": "r²SCAN+rVV10", "starting_structure": "a calculated one from the Alexandria database"}, "values": {"host_band_gap_eV": 2.76, "stable_charges": [0, -1, -2], "further_charges_may_be_stable": true, "transition_levels": [{"charges": "0/-1", "above_valence_band_eV": null, "below_conduction_band_eV": null}, {"charges": "-1/-2", "above_valence_band_eV": 1.03, "below_conduction_band_eV": 1.72}]}, "ground_state": {"method": "r²SCAN+rVV10", "program": "our DFT code", "energy_above_hull_meV_per_atom": 45, "magnetic_order": "none"}, "notes_on_the_results": {"notes": ["VASP then ran HSE06 on three of the defect's structures and on the perfect cell, with the atoms held. Those are the states that were stable in r²SCAN or might become so, and the hybrid hasn't tested any other charge. The valence-band top is the perfect cell's highest level, moved by r²SCAN's step from its k-point to the true top, and the gap of 2.8 eV is HSE06's by our DFT code. These values leave out spin–orbit coupling, which narrows the ground state's gap by 0.26 eV.", "As the Fermi level rises through the gap, the defect's charge goes from 0 to −1, then −2. (0/−1) isn't settled: at a charge of 0, a further hole may well be held like the one before it, but this method can't show by how much. (−1/−2) lies 1.03 eV above the valence-band top and 1.72 eV below the conduction-band bottom. It isn't known whether the defect can turn positive.", "Counting from the valence-band top, the study from r²SCAN+rVV10's energies, in the same gap, has (0/−1) not settled; (−1/−2) at 1.28 eV. That study's energy at a charge of −1 isn't plain r²SCAN's, whose self-interaction tends to spread a carrier. The trapped hole's energy is taken from its orbital, as calculated in the same structure without that carrier.", "At a charge of −2, its 4 nearest Te (at first 2.74 to 2.76 Å away) move about 0.2 Å inwards. At a charge of −1, with one unpaired electron and 40% of the atoms' spin on one Te, its 4 nearest Te (at first 2.74 to 2.76 Å away) move about 0.2 Å inwards.", "At a charge of −1 a carrier has a wide orbital, which in so small a cell gains up to 0.11 eV too much by exchange with itself, so it may be bound that much less. With self-interaction taken out, the study in r²SCAN traps a hole 1.28 eV from the valence-band top, at a charge of −1. Methods can differ by half an eV or more on such a carrier, even on one structure.", "HSE06 often makes so wide a gap too narrow, by a few tenths of an eV or, in the widest, by over 2 eV, so levels may lie further from one edge or both than is given, and one just inside the true gap may be missed."]}, "run_times": {"this_property": ["Our DFT code, r²SCAN single point, 2 runs (12 atoms): 15 s (36 k-points) and 30 s (135 k-points) on 4 vCPUs (AMD EPYC).", "Our DFT code, r²SCAN single point with band energies (12 atoms, 36 k-points, bands at 79 k-points): 15 s on 16 vCPUs (AMD EPYC).", "Our DFT code, r²SCAN single point with band energies, 2 runs (12 atoms, 36 k-points): 17 s (bands at 8 k-points) and 21 s (bands at 20 k-points) on 4 vCPUs (AMD EPYC).", "Our DFT code, HSE06 single point with band energies (12 atoms, 36 k-points, bands at 1 k-point): 4.2 min on 16 vCPUs (Intel Xeon).", "Our DFT code, r²SCAN single point with band energies (12 atoms, 4×4×4 k-mesh, bands at 4 k-points): 16 s on 4 vCPUs (Intel Xeon 6975P-C).", "Our DFT code, r²SCAN DFPT Γ-point phonons, permittivity and Born charges with their ground state (12 atoms, 60 k-points, further k-points of its own for the field's response): 6.7 min on 4 vCPUs (Intel Xeon Platinum 8488C).", "pydefect, finite-size charge corrections, 38 runs: 1 to 3 s each on 4 vCPUs, summing to 78 s.", "Its runs, timed or not, include those on the perfect crystal, and the semilocal search for the defect's structures."]}}